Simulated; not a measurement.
{"formula": "TaNiRhPt", "space_group": "I-4m2", "property": "electric field gradients and quadrupole couplings", "method": {"name": "r²SCAN", "program": "our DFT code", "known_error": "These runs use's own PAW data, which differ from the ground state's."}, "notes": ["The gradients are for atoms at rest. Vzz is the tensor's principal value of largest size. A coupling is the size of eQVzz/h, for the isotope's tabulated quadrupole moment Q (Stone, IAEA, INDC(NDS)-0833, 2021).", "Spin–orbit coupling is left out, which can move the gradients at and beside Ta and Pt. In our tests it moved some heavy elements' by next to nothing, and Bi's in Bi₂Se₃ by over half.", "We haven't compared a gradient at Pt with measurement, so the known error doesn't cover it."], "caution": "Some of these results are doubtful; see the notes after them.", "values": {"sites": {"Ta": {"Vzz_1e21_V_per_m2": -10.4, "asymmetry": 0.0, "isotope": "181Ta", "quadrupole_coupling_size_MHz": 794, "highest_NQR_line_MHz": 170}, "Ni": {"Vzz_1e21_V_per_m2": -5.02, "asymmetry": 0.0, "isotope": "61Ni", "quadrupole_coupling_size_MHz": 19.7, "highest_NQR_line_MHz": 9.84}, "Rh": {"Vzz_1e21_V_per_m2": 3.14, "asymmetry": 0.0}, "Pt": {"Vzz_1e21_V_per_m2": 8.28, "asymmetry": 0.0, "Vzz_axis": "along c"}}}, "structure": {"cell": {"a": 3.865, "c": 7.581}, "sites": [["Ta", "2a", 0, 0, 0], ["Ni", "2b", 0, 0, 0.5], ["Rh", "2c", 0, 0.5, 0.25], ["Pt", "2d", 0, 0.5, 0.75]], "relaxed_in": "r²SCAN", "starting_structure": "a calculated one from the Alexandria database"}, "ground_state": {"method": "r²SCAN", "program": "our DFT code", "energy_above_hull_meV_per_atom": 31, "magnetic_order": "none"}, "notes_on_the_results": {"notes": ["By Löwdin's projections in our DFT code, Pt's d orbitals hold 8.86 electrons, and dxy + dx²−y² − (dxz + dyz)/2 − dz² is −0.01, with z along the axis of Vzz. These counts move charge from anions to cations, so they compare only between sites with like neighbours, and to about 0.03 electron. A positive imbalance makes Vzz more positive, but uneven p orbitals, which aren't counted, often outweigh it.", "The gradient at Pt is what is left of large parts that cancel.", "The gradient at Ni is less sure than the known error says. In our repeats of gradients over 0.3 × 10²¹ V/m² that passed our other checks, our DFT code's and VASP's sizes differed by over a quarter at 17 of 48 sites of Ni, against 4% of the sites of most other elements.", "At Ta, Ni and Rh, a coarser mesh of k-points may change the gradient by up to a quarter, or by 0.04 × 10²¹ V/m² where it is small."]}, "run_times": {"this_property": ["Our DFT code, r²SCAN single point with electric field gradients (4 atoms, 18,000 k-points): 2.9 min on 4 vCPUs (Intel Xeon).", "Our DFT code, r²SCAN single point with electric field gradients on a coarser k-mesh as a check (4 atoms, 6,615 k-points): 2.0 min on 4 vCPUs (Intel Xeon).", "Our DFT code, r²SCAN single point (4 atoms, 3,456 k-points): 34 s on 4 vCPUs (AMD EPYC).", "Together these used 22 vCPU-minutes."]}}